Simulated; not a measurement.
{"formula": "Tb3Fe5O12", "space_group": "Ia-3d", "property": "the elastic constants, and the bulk, shear and Young's moduli", "method": {"name": "small strains, starting from the crystal as relaxed in r²SCAN+rVV10", "program": "our DFT code", "run_in": "r²SCAN+rVV10", "as_run": ["Our DFT code strained the relaxed crystal, in r²SCAN+rVV10."], "in_general": "The cell is strained slightly along each independent direction, its atoms are relaxed, and the elastic constants are read from the stresses, in the ground state's own method and magnetic order. The moduli are Hill's means for a dense polycrystal at 0 K. They say how a perfect crystal gives at first, and nothing of when it yields or breaks. Our DFT code, VASP or ABINIT gives the forces and stresses, and our own scripts fit the constants to them. Outside our DFT code they also relax the atoms, and they correct VASP's stress for its cutoff.", "caveats": ["Our PAW files hold the 4f electrons of Tb in the core, as those of a trivalent ion, so its 4f moments and levels are left out unless a method treats that shell by name."]}, "notes": ["Our DFT code strained the relaxed crystal, in r²SCAN+rVV10."], "structure": {"cell": {"a": 12.336}, "sites": [["Tb", "24c", 0.125, 0, 0.25], ["Fe", "16a", 0, 0, 0], ["Fe", "24d", 0.375, 0, 0.25], ["O", "96h", 0.0277, 0.0568, 0.6501]], "relaxed_in": "r²SCAN+rVV10", "starting_structure": "a measured one from the Crystallography Open Database"}, "values": {"bulk_modulus_in_GPa": 173, "shear_modulus_in_GPa": 77, "Young's_modulus_in_GPa": 200}, "notes_on_the_results": {"notes": ["Elastic constants in GPa (atoms relaxed under strains of about 1%): C₁₁ = 279, C₁₂ = 120, C₄₄ = 74.9.", "A polycrystal, by Hill's mean: bulk modulus 173 GPa, shear modulus 76.7 GPa, Young's modulus 200 GPa, Poisson's ratio 0.31."]}, "run_times": {"this_calculation": ["Our DFT code, r²SCAN+rVV10 relaxation in a fixed cell for the elastic constants, 3 runs (80 atoms, 3×3×3 k-mesh, spin-polarised): from 98 s (3 steps) to 2.3 min (4 steps) on 16 vCPUs, summing to 6.2 min."]}}